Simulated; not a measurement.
{"formula": "CaLaAsTe", "space_group": "R3m", "property": "piezoelectric response", "method": {"name": "r²SCAN+rVV10, from the Berry phases and stresses of strained cells, the Born charges and the vibrations at Γ, at 0 K, with the response to a field in r²SCAN", "program": "dft", "known_error": "In our tests of r²SCAN on three crystals like wurtzite, d₃₃ was 2 to 20% from the measured one, and a soft crystal's coefficients, or those whose electrons' and atoms' parts largely cancel, can be much further off."}, "notes": ["The coefficients are the independent ones of one domain, in Voigt's notation, with x along a and y in the plane of a and b. e is for a held strain, and d for a free crystal. Both change sign in the inverted crystal.", "The values leave out spin–orbit coupling.", "The remaining notes are on the crystal's structure and ground state.", "Without spin–orbit coupling, a narrow gap in r²SCAN+rVV10 of a compound of Sb, Te, Hg or Tl can be too wide as well as too narrow.", "With spin–orbit coupling a gap in r²SCAN+rVV10 is usually too narrow, so it needn't be nearer the real one than the gap without."], "values": {"largest_longitudinal_e_C_per_m2": 0.18, "largest_longitudinal_d_pC_per_N": 2.2, "largest_shear_d_pC_per_N": 3.7, "size_of_hydrostatic_d_pC_per_N": 0.1, "largest_longitudinal_g_mV_m_per_N": 16.4, "largest_thickness_coupling_k2_percent": 0.2, "largest_shear_thickness_coupling_k2_percent": 0.3, "largest_clamped_film_e31f_C_per_m2": 0.17, "largest_harvesting_figure_GPa": 0.18, "e_C_per_m2": {"e15": -0.13, "e22": 0.1, "e31": -0.07, "e33": 0.1}, "d_pC_per_N": {"d15": -2.8, "d22": 1.0, "d31": -1.1, "d33": 2.2}, "elastic_constants_GPa": {"C11": 97.7, "C12": 28.5, "C13": 35.1, "C33": 82.4, "C44": 39.6, "C14": 11.4}}, "structure": {"cell": {"a": 4.428, "c": 21.755}, "sites": [["Ca", "3a", 0, 0, 0], ["La", "3a", 0, 0, 0.4823], ["As", "3a", 0, 0, 0.7434], ["Te", "3a", 0, 0, 0.2449]], "relaxed_in": "r²SCAN+rVV10", "starting_structure": "a calculated one from the Alexandria database"}, "ground_state": {"method": "r²SCAN+rVV10", "program": "dft", "energy_above_hull_meV_per_atom": 53, "magnetic_order": "none"}, "notes_on_the_results": {"notes": ["The longitudinal e is largest in size along (x, y, z) = (0.00, −0.91, 0.41), at −0.18 C/m². Of that, +0.14 comes from the electrons with the atoms held, and −0.32 from the atoms' shifts, to which the vibration at 165 cm⁻¹ (56% Ca and 38% As, by kinetic energy) gives −0.24.", "A plate's most nearly longitudinal thickness vibration has a coupling k² of up to 0.2%, with the plate's normal along (x, y, z) = (0.00, −0.93, 0.37). Along it, the static permittivity with the cell held is 18.1, and the stiffness against stretching is 115 GPa. A shear thickness vibration's k² is up to 0.3%, with the normal along a. Its motion is along (x, y, z) = (0.00, 0.63, 0.78), with an e of 0.17 C/m² in size and a stiffness at zero field of 48.7 GPa. The static permittivity along that normal is 18.6.", "In a film that its substrate holds in the plane, the transverse coefficient e₃₁,f, which is the charge on its faces for a stretch in the plane, is up to 0.17 C/m² in size, with the film's normal along (x, y, z) = (0.00, 0.76, 0.65). With that normal, e₃₁,f is +0.17 C/m² for a stretch along (x, y, z) = (0.00, −0.65, 0.76), against −0.10 for one across that. Of the +0.17, −0.07 comes from the electrons with the atoms held, and +0.24 from the atoms' shifts, to which the vibration at 128 cm⁻¹ (37% As, 32% Ca and 22% La, by kinetic energy) gives +0.13. The harvesting figure e₃₁,f²/ε is up to 0.18 GPa, with the normal along (x, y, z) = (0.00, 0.75, 0.66), where the film's relative permittivity is 17.1.", "In size, the largest longitudinal d is 2.2 pC/N, along c. The largest voltage coefficient g of a plate with electrodes on its faces, which is d over the free crystal's permittivity, both along its normal, is 16.4 mV m/N, along c. The largest shear coefficient of any cut is 3.7 pC/N in size, with the field along (x, y, z) = (0.00, −0.54, 0.84), and the shear in a plane that contains the field. The hydrostatic coefficient, which is the polarisation that an equal pressure on all sides gives, is 0.1 pC/N in size. For a field along the polar axis, in whichever sense gives the larger result, the least of the three principal strain coefficients is −1.1 pC/N."]}, "run_times": {"this_property": ["r²SCAN+rVV10 finite-difference Γ-point phonons with their ground state (4 atoms, 108 k-points): 27 s on 4 vCPUs (AMD EPYC).", "r²SCAN DFPT permittivity and Born charges with their ground state (4 atoms, 108 k-points, 256-point k-mesh for the density and further k-points of its own for the field's response): 84 s on 4 vCPUs (AMD EPYC).", "r²SCAN+rVV10 single point with Berry-phase polarisation, 5 runs (4 atoms, 8×8×8 k-mesh): 17 to 99 s each on 4 vCPUs, summing to 4.6 min.", "Together these used 26 vCPU-minutes."]}}